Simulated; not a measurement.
{"step": "SiHCl2* → SiCl2* + H*", "face": "C54-TiSi₂(111)", "about": "Part of a network of reactions for the thermal atomic layer deposition of TiSi2 on itself. The slab was cut from the crystal at rev-vdW-DF2's lattice (a = 4.805, b = 8.267, c = 8.541 Å), and is 6.9 Å thick, with its lowest 42% of atoms held and Si outermost. In rev-vdW-DF2 it had the lowest surface energy of 26 endings of 9 low-index faces that aren't polar, each in its smallest cell, at chemical potentials midway between those of the film's equilibria with its two neighbouring solids. In rev-vdW-DF2's tests of this slab with Cl, CO and an adatom, a finer k-mesh than the energies' moved an energy of adsorption by up to 0.01 eV (1.1%), a wider cell (where the site was the same) by 0.006 eV (0.5%), and more held layers by 0.04 eV (3.5%), where the percentages are of those energies' mean size. The film is taken to be this form of the crystal, though it may grow in another, or be amorphous.", "method": "Plane-wave PAW DFT in our DFT code. rev-vdW-DF2 made the structures and vibrations, from starts that learned potentials proposed, and r²SCAN+rVV10, optB88-vdW and RPBE are single points on those structures. optB88-vdW is close kin to rev-vdW-DF2, so their agreement shows little, and RPBE has no dispersion, so it binds large fragments too weakly. A star marks what is adsorbed. Each fragment is alone in its cell on a clean face, where a film that grows is crowded and rough. Energies are electronic, with no zero-point energy unless they say so. The slab is Ti24Si48, with its lowest 30 atoms held, in a cell of 1.36 nm² by 22.5 Å, with a dipole correction. Its k-mesh is 2×2 shifted for structures and 3×3 for energies, which are extrapolated from a Gaussian smearing of 0.2 eV. Each energy had a search for lower electronic states. rev-vdW-DF2's also tested for a magnet, and the other methods have spin only where it found one. Wavenumbers are with the slab held still, so by the reduced mass the stretch of a bond to one of its atoms is too low, by up to about half where that atom is much the lighter. Reactants and products are each at their lowest found, and apart, from runs that aren't among those timed here. Atoms count as bonded within 1.22 times the sum of their covalent radii plus 0.1 Å, and hollows of different stacking aren't told apart.", "search": "The learned potential PET-MAD began 18 scans and 40 guesses with the bonds half made, and refined the lowest, which it also tried at 24 other places. Another learned potential climbed from 32 copies of the lowest tops. DFT tried 4 of the lowest paths, and a lower one may exist. Moves between sites and conformers are taken to be faster than the step. One calculator jumped between all these structures, which is the likely cause of any warning on its trajectory's energy.", "known_errors": ["Against 15 barriers of small molecules on Ru, Rh, Ir and NiAl, derived from measurements (three are those of functionals that match molecular beams, one of them RPBE), the mean absolute error was 0.41 eV (46% of the mean size) in rev-vdW-DF2, 0.50 (55%) in r²SCAN+rVV10, 0.35 (39%) in optB88-vdW and 0.16 (18%) in RPBE. On average rev-vdW-DF2 put the 7 from the gas 0.56 eV (77%) too low, the 5 splittings on the surface 0.29 eV (31%) too low and the 3 recombinations 0.28 eV (22%) too high. In rev-vdW-DF2, 29 differences between them of over 0.2 eV (0.87 on average) were 58% off, and 86% had the right sign. So rev-vdW-DF2 missed our pass mark (0.2 eV and 25%, with differences under 50% off and 85% right in sign). RPBE met it. Trends between faces are barely tested. No measured case had a halogen, a precursor or a large ligand, or was on Mo or a silicide.", "A random 162 steps were searched again on PET-MAD alone, about three times as hard and from another seed. In rev-vdW-DF2 its top was over 0.1 eV lower (about 14% of a typical barrier) in 24, and that much higher in 11. Only 10 of the lower ones were converged saddles that lead to the products, and those were at most 0.5 eV lower.", "As a test of the program alone, VASP made r²SCAN+rVV10 single points on the same structures for 1099 steps of smaller fragments without spin. Its barriers differed from our DFT code's by a mean 0.004 eV (0.6% of their mean size), and by at most 0.03."], "outcome": "The top is a saddle that was converged on DFT's forces, with a negative curvature along its mode. DFT relaxations from its two sides gave the structures before and after it. Those could stop at 0.05 eV/Å, so either may be a shelf and no true minimum.", "top_above_the_reactants_eV": {"rev-vdW-DF2": 0.32, "r²SCAN+rVV10": 0.29, "optB88-vdW": 0.36, "RPBE": 0.23, "range": "0.13 eV, 43% of their mean size (0.07 eV without RPBE)"}, "reaction_energy_eV": {"rev-vdW-DF2": -0.12, "r²SCAN+rVV10": -0.14, "optB88-vdW": -0.07, "RPBE": -0.09, "range": "0.07 eV, 67% of their mean size (0.07 eV without RPBE)", "signs": "agree"}, "rates": {"about": "By transition-state theory, at kT/h over the highest in free energy of the top and the two sides, with no tunnelling, diffusion or count of equivalent paths. Where two fragments meet, a constant is per site, and is to be multiplied by both coverages. The adsorbate's atoms vibrate harmonically on a rigid slab, with imaginary modes and those under 50 cm⁻¹ raised to that, which understates the entropy of what is loosely bound.", "°C": [200, 300, 400], "forward": {"rev-vdW-DF2_zero_point_change_to_the_top_eV": -0.07, "rev-vdW-DF2_prefactor_over_the_top_at_300_°C_per_s": "9.8e+12", "log10_rate_constant_per_s": {"rev-vdW-DF2": [10.2, 10.8, 11.1], "r²SCAN+rVV10": [10.6, 11.1, 11.4], "optB88-vdW": [9.8, 10.4, 10.8], "RPBE": [11.2, 11.6, 11.8], "range": [1.4, 1.2, 1.0], "range_without_RPBE": [0.8, 0.7, 0.6]}}, "backward": {"rev-vdW-DF2_zero_point_change_to_the_top_eV": -0.04, "rev-vdW-DF2_prefactor_over_the_top_at_300_°C_per_s": "1.3e+13", "log10_rate_constant_per_s": {"rev-vdW-DF2": [8.7, 9.5, 10.1], "r²SCAN+rVV10": [8.8, 9.6, 10.2], "optB88-vdW": [8.9, 9.7, 10.2], "RPBE": [10.1, 10.6, 11.1], "range": [1.4, 1.1, 1.0], "range_without_RPBE": [0.2, 0.2, 0.1]}}}, "in_rev-vdW-DF2": {"apart": {"SiHCl2*": "Si to 1 Ti", "SiCl2*": "Si to 2 Si and 1 Ti", "H*": "H to 1 Si and 1 Ti"}, "along_the_path": {"before": {"eV_against_the_top_on_the_structures_mesh": -0.32, "parting_Si2–H3_Å": 1.5, "bonded": "Si to 1 Si and 1 Ti"}, "top": {"eV_against_the_top_on_the_structures_mesh": 0.0, "parting_Si2–H3_Å": 3.74, "bonded": "Si to 1 Si and 1 Ti; H to 1 Si"}, "after": {"eV_against_the_top_on_the_structures_mesh": -0.1, "parting_Si2–H3_Å": 4.47, "bonded": "Si to 2 Si and 1 Ti; H to 1 Si and 1 Ti"}}, "at_the_top": {"bonds_to_the_slab_Å": {"Si2–Ti(s)": [2.47], "Si2–Si(s)": [2.54], "H3–Si(s)": [1.53]}, "own_bonds_Å": {"Cl1–Si2": 2.09, "Si2–Cl4": 2.09}, "bader_charge_e": -0.84, "bader_charges_e": {"Cl1": -0.73, "Si2": 1.22, "H3": -0.59, "Cl4": -0.73}, "work_function_eV": {"clean": 4.68, "with_it": 4.9}, "d_band_centre_of_the_bonded_atoms_when_clean_eV": 1.13, "largest_move_of_a_slab_atom_Å": 0.17, "wavenumbers_cm-1": "244i 26 49 52 113 130 200 232 436 488 502 1881", "structure_Å": "Cl1 0.00 0.00 2.57; Si2 -0.79 1.57 1.44; H3 0.90 4.90 1.26; Cl4 -1.67 2.76 2.92; Ti(s) -0.80 2.13 -0.96; Si(s) -2.51 0.39 0.00; Si(s) 0.45 4.14 0.02"}}, "run_times": ["a search for a fragment's poses with the learned potential PET-MAD (76 atoms): 441 s on 16 vCPUs (AMD EPYC).", "a search for a step's saddles with the learned potential PET-MAD (76 atoms): 688 s on 16 vCPUs (AMD EPYC).", "rev-vdW-DF2 search for a saddle and its ends in our DFT code, with the learned potential PET-MAD choosing the steps, 2 runs (76 atoms): 381 to 751 s each on 16 vCPUs (AMD EPYC).", "rev-vdW-DF2 relaxation of a slab in our DFT code (72 atoms): 25 s on 16 vCPUs (AMD EPYC).", "rev-vdW-DF2 single point on a slab in our DFT code, with a search for lower electronic states, 3 runs (72 to 76 atoms): 15 to 240 s each on 16 vCPUs (AMD EPYC).", "r²SCAN+rVV10 single point on a slab in our DFT code, with a search for lower electronic states, 2 runs (72 to 76 atoms): 68 to 120 s each on 16 vCPUs (AMD EPYC).", "optB88-vdW single point on a slab in our DFT code, with a search for lower electronic states, 2 runs (72 to 76 atoms): 23 to 60 s each on 16 vCPUs (AMD EPYC).", "RPBE single point on a slab in our DFT code, with a search for lower electronic states, 2 runs (72 to 76 atoms): 31 to 40 s each on 16 vCPUs (AMD EPYC).", "searches for saddles and their ends with a learned potential, and not DFT (76 atoms): 8 s on one shared H100.", "rev-vdW-DF2 force constants of an adsorbate by finite differences in our DFT code (76 atoms): 382 s on 16 vCPUs (AMD EPYC)."]}